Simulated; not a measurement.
{"formula": "Cs3Sc3NpS8", "space_group": "R-3m", "property": "Mössbauer parameters", "of": {"nucleus": "237Np"}, "method": {"name": "r²SCAN+rVV10", "program": "dft", "known_error": "In our tests its isomer shifts missed 6 measured ones by 6 mm/s on average, of a range of 92."}, "notes": ["The parameters are for atoms at rest. They are calculated with harder PAW data than usual. Velocities are for the γ ray of 59.54 keV. The coupling is eQVzz, for the ground level's tabulated quadrupole moment Q of +3886 mb (Stone, IAEA, INDC(NDS)-0833, 2021).", "The isomer shift is against NpAl₂, from the density at the nucleus by a straight line that is fitted to the measured shifts of 6 sites. So few sites, of which only one is in a metal, make the known error itself unsure. The one of Np(VI) was missed by 16 mm/s when it was left out of the fit. We haven't compared this nucleus's calculated couplings with measured ones.", "Spin–orbit coupling is left out, which can move the gradients at and beside Np. In our tests it moved some heavy elements' by next to nothing, and Bi's in Bi₂Se₃ by over half.", "The gradients are those of the magnetic state, whose order, uneven filling of the orbitals or slight distortion can give a site a gradient or an asymmetry that the structure's symmetry forbids.", "The remaining notes are on the crystal's structure and ground state.", "A partly filled 5f shell has several states in r²SCAN, and a calculation can end in one that is up to 0.1 eV per atom above the lowest, with another gap and another ranking of the magnetic orders.", "The ground state's moments on neptunium are the spins alone, without the orbital moments that spin–orbit coupling brings. The real moments on neptunium, and their order, may be quite different, or they may vanish.", "r²SCAN puts the filled 5f levels of neptunium too high and the empty ones too low, so the real gap may be much wider than r²SCAN's.", "r²SCAN+rVV10 can choose the wrong magnetic order, or give one to a crystal that really has none."], "values": {"sites": {"Np": {"isomer_shift_mm_per_s": -6, "quadrupole_coupling_mm_per_s": null}}}, "structure": {"cell": {"a": 7.679, "c": 24.265}, "sites": [["Cs", "9d", 0.5, 0, 0.5], ["Sc", "9e", 0.5, 0, 0], ["Np", "3a", 0, 0, 0], ["S", "6c", 0, 0, 0.2762], ["S", "18h", 0.162, 0.838, 0.6075]], "relaxed_in": "r²SCAN+rVV10", "starting_structure": "a calculated one from the Alexandria database"}, "ground_state": {"method": "r²SCAN+rVV10", "program": "dft", "energy_above_hull_meV_per_atom": 5, "magnetic_order": "antiferromagnetic"}, "notes_on_the_results": {"notes": ["At Np the calculation gives a quadrupole coupling eQVzz of −1.31 mm/s, from Vzz = −0.67 along c and η = 0.20, with Vzz in 10²¹ V/m².", "No quadrupole coupling is given as a value, since the f shell may be partly filled, and this calculation can't be relied on for which of its orbitals are filled.", "No hyperfine field is given, since at Np it usually comes mostly from the 5f electrons' orbital moment, which needs spin–orbit coupling."]}, "run_times": {"this_property": ["r²SCAN+rVV10 single point with electric field gradients (30 atoms, 64 k-points, spin-polarised, 800 eV cutoff): 12 min on 16 vCPUs (Intel Xeon)."]}}